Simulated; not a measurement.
{"material": "amorphous SiO₂/largely crystalline HfO₂ with an oxide layer of 75% P and 25% Nd", "family": "dipole layers between amorphous silica and largely crystalline hafnia", "design": {"dopant": "P", "codopant": "Nd", "share": 25}, "added_cations_1e14_per_cm2": {"Nd": 1.81, "P": 5.44}, "method": "Learned potentials made this structure. NEP89 quenched the two films, and PET-MAD relaxed them, and then, with every mass set to 25 u, melted the middle of the stack at 5000 K, held it at 3200 K for 4.5 ps, cooled it to 1400 K in 9 ps and then to 100 K, and relaxed it. r²SCAN in our DFT code at 500 eV (PAW, Γ point, dipole correction) then relaxed it for up to 12 steps, towards 0.12 eV/Å. Atoms tagged 0 stayed where the potentials put them, and those tagged 2 moved as one body. The undoped stacks' and crystalline oxides' values were calculated beforehand in our DFT code, with the same PAW files. A threshold shift is the vacuum step of a blank, which is the same stack with a layer of HfO₂, less this stack's. The learned potential is poor for open 4f shells, so it melted La in place of Nd, and only the DFT relaxation tells the two apart. There Nd is trivalent, with its 4f electrons held in the core, so their levels are left out of the gap. In trials with P alone, no chain of bonds joined the silica to the hafnia in 3 of 16 cells. The shift of such a cell is that of two separate faces with the oxide between them, and not of a bonded gate stack.", "check_against_measurements": "This method missed its check: for six elements, differences between mean shifts were 0.32 V off, where 0.25 was allowed and predicting no change gives 0.44. That supports a large change's direction, and not its size. The other quantities are unchecked. No measured shift was compared for Nd. No measured shift was compared for P.", "limits": "There is no silicon channel, gate metal or fixed charge, and the layer was put at the interface by hand. The potentials have no explicit long-range electrostatics. PET-MAD's energies favour large dipoles more than r²SCAN's do, so it probably exaggerates differences between layers. The slab's free faces can set its gap. The melt's height is fixed by an assumed volume for each oxide, which the added thickness mostly repeats.", "note": "This is one small glass. Its step scatters from glass to glass by 0.6 to 1.2 V, depending on the layer, so only the mean of many is a prediction. A state's shares are as our DFT code divides it among the atoms, and another division would give other shares.", "caution": "Some of these results are doubtful; see the notes after them.", "zero_of_the_shifts": "The blank only adds HfO₂ to HfO₂, which should shift nothing, yet its vacuum step lies 0.26 ± 0.05 V from that of the stack with no layer, for an unknown cause. So the zero of these shifts is unsure by about that much, and those from the blank were mostly more negative than the measured ones.", "threshold_shift_of_all_cells_V": {"mean": -0.706, "standard_error": 0.099, "cells": 126, "mean_from_the_stack_with_no_layer": -0.432}, "r2SCAN": {"vacuum_step_hafnia_less_silica_eV": 0.033, "slab_gap_eV": 3.651, "highest_filled_state_shares": {"Si": 0.0, "O": 0.96, "Hf": 0.01, "Nd": 0.01, "P": 0.02}, "lowest_empty_state_shares": {"Si": 0.23, "O": 0.69, "Hf": 0.0, "Nd": 0.01, "P": 0.07}, "threshold_shift_V": -1.946, "largest_force_left_eV_per_angstrom": 0.086, "dopants": {"Nd": {"effective_coordination_number": 5.17, "oxygen_bond_angstrom": 2.406, "share_of_its_oxygens_on_Si": 0.08, "share_of_its_oxygens_on_Hf": 0.5}, "P": {"effective_coordination_number": 3.82, "oxygen_bond_angstrom": 1.537, "share_of_its_oxygens_on_Si": 0.15, "share_of_its_oxygens_on_Hf": 0.4}}, "Si_O_Si_bridges": 46, "oxygens_on_one_Si": 4, "O_O_bonds": 0}, "structure_from_the_learned_potentials": {"cell_angstrom": [10.5, 10.5, 30.0], "elements": "Si Si O O O O Si Si O Si Si Si O O Si O O O O O Si Si Si O Si Si O O Si Si O Si O O O O O Si Si O O O O O O O O O O O Si O Si O O O Si O O O Si O O O O O O O O Si Si O O O O O O O O Hf Hf O Hf Hf O O Hf O O Hf Hf O O O Hf O O O O O O O Hf O O Hf Hf Hf Hf O O Hf Hf O O O Hf Hf O O O O O O Hf O O Hf Hf O O O O Hf O O Hf O O O Hf O Hf O Nd P P O P O O O O Nd P O O O O P P O O O O O O O O O", "tags": "01010001011101111101010101100000111011110001101110110101101000011001101012222211222222211221121212121111111222211221222111212212121221111122111111111111111111111111111111", "positions_angstrom": [[0.085, 1.847, 6.251], [1.079, 8.187, 9.28], [5.733, 1.923, 8.913], [2.554, 4.805, 11.69], [9.48, 2.924, 5.62], [9.494, 8.159, 6.191], [8.336, 3.964, 6.246], [1.275, 8.742, 12.199], [6.788, 7.422, 5.961], [3.944, 4.316, 11.033], [6.937, 1.655, 9.916], [4.082, 8.803, 13.296], [6.843, 3.628, 5.672], [4.646, 8.201, 14.648], [4.946, 7.12, 10.92], [4.59, 5.628, 10.387], [6.357, 6.987, 11.661], [10.277, 9.197, 12.647], [8.656, 5.58, 6.142], [8.552, 7.123, 12.868], [0.212, 9.227, 6.542], [10.422, 3.262, 11.639], [4.4, 2.756, 8.518], [1.053, 0.803, 14.204], [8.275, 7.118, 6.623], [8.84, 7.201, 9.696], [1.453, 9.061, 10.606], [4.267, 8.167, 5.179], [3.259, 9.254, 5.93], [3.869, 7.798, 8.298], [1.657, 8.867, 5.818], [5.261, 3.991, 5.933], [6.572, 1.829, 13.06], [8.35, 5.87, 10.522], [1.199, 7.116, 12.192], [4.216, 2.88, 5.308], [3.99, 7.686, 12.07], [6.454, 0.261, 12.472], [7.653, 6.081, 11.991], [3.634, 3.268, 9.846], [1.594, 2.156, 5.702], [10.28, 0.24, 6.055], [2.362, 7.375, 8.726], [4.836, 8.029, 9.588], [2.464, 9.254, 13.177], [8.092, 7.309, 8.243], [8.367, 1.492, 9.192], [4.894, 3.67, 12.177], [7.099, 3.011, 10.812], [3.715, 9.208, 7.5], [6.48, 3.276, 12.284], [8.613, 8.5, 10.669], [5.203, 6.975, 5.858], [7.295, 4.648, 12.731], [8.313, 3.641, 7.827], [7.692, 9.773, 12.854], [8.762, 8.673, 12.318], [0.012, 2.103, 7.852], [10.447, 7.04, 9.506], [4.516, 6.73, 7.298], [3.172, 1.799, 5.979], [5.078, 5.465, 5.233], [3.427, 1.845, 7.59], [0.041, 4.764, 12.195], [10.003, 3.268, 10.122], [3.462, 0.288, 5.422], [4.916, 3.97, 7.545], [5.023, 10.098, 12.844], [6.548, 0.415, 10.853], [9.313, 2.744, 8.72], [1.405, 5.601, 12.437], [0.502, 9.185, 8.16], [7.992, 9.442, 21.139], [4.182, 4.256, 23.008], [1.705, 2.501, 24.766], [4.514, 6.006, 24.819], [9.764, 2.499, 24.82], [1.705, 6.003, 24.766], [5.518, 2.55, 20.904], [9.351, 6.159, 19.532], [3.071, 9.503, 23.293], [6.954, 9.504, 24.764], [5.659, 7.752, 24.394], [0.407, 4.248, 24.395], [4.181, 0.754, 23.009], [1.654, 7.754, 22.807], [0.406, 7.749, 24.394], [7.988, 0.674, 19.254], [9.738, 9.208, 17.373], [0.41, 0.749, 24.395], [8.322, 9.502, 23.292], [0.927, 3.219, 14.571], [3.193, 4.262, 19.507], [9.434, 0.75, 23.008], [4.025, 2.379, 19.51], [6.904, 7.749, 22.807], [5.16, 0.718, 19.118], [1.705, 9.501, 24.766], [0.204, 9.588, 20.955], [6.956, 6.004, 24.767], [3.967, 5.36, 17.212], [2.745, 9.551, 21.027], [6.844, 4.196, 20.713], [2.742, 7.675, 19.222], [8.051, 2.439, 21.101], [1.407, 7.797, 20.738], [1.548, 4.315, 20.734], [3.07, 6.005, 23.293], [5.656, 0.752, 24.395], [4.513, 9.502, 24.819], [6.952, 2.501, 24.764], [3.9, 9.519, 19.179], [9.29, 9.452, 19.449], [9.764, 6.0, 24.817], [1.654, 4.252, 22.81], [5.556, 5.91, 20.602], [8.321, 2.499, 23.294], [8.321, 6.0, 23.292], [4.511, 2.506, 24.821], [5.466, 9.411, 20.818], [2.746, 2.452, 21.196], [0.038, 7.78, 19.272], [9.432, 4.248, 23.009], [5.542, 3.612, 16.249], [3.071, 2.504, 23.292], [6.904, 0.751, 22.808], [0.265, 2.7, 20.464], [5.656, 4.253, 24.396], [9.119, 2.328, 19.174], [6.901, 4.254, 22.81], [8.015, 6.051, 21.176], [1.654, 0.754, 22.808], [9.432, 7.751, 23.005], [6.606, 7.76, 20.622], [8.007, 7.714, 19.168], [2.823, 6.086, 21.165], [6.561, 0.669, 20.677], [5.826, 3.865, 18.732], [4.182, 7.754, 23.006], [9.764, 9.5, 24.819], [1.298, 0.822, 20.687], [0.254, 5.949, 21.03], [3.992, 6.131, 19.345], [3.067, 9.636, 17.361], [1.199, 0.201, 16.937], [0.64, 1.994, 13.491], [4.083, 3.955, 16.674], [7.745, 2.971, 17.375], [8.648, 9.619, 16.281], [9.564, 5.558, 17.301], [5.244, 7.808, 18.778], [9.704, 2.356, 12.907], [2.594, 0.908, 19.17], [6.239, 7.828, 16.391], [6.688, 4.027, 17.415], [3.464, 2.789, 17.382], [1.767, 5.516, 14.062], [3.292, 3.952, 15.209], [1.296, 4.863, 16.376], [1.82, 4.375, 15.046], [0.148, 4.559, 17.516], [9.299, 0.336, 15.664], [0.804, 4.985, 18.825], [8.344, 8.402, 15.383], [7.297, 9.79, 17.039], [10.486, 0.676, 18.974], [6.912, 5.481, 17.124], [10.428, 3.065, 17.485], [1.343, 2.44, 12.142], [8.476, 4.284, 19.454]]}, "structure_after_r2SCAN": {"cell_angstrom": [10.5, 10.5, 30.0], "elements": "Si Si O O O O Si Si O Si Si Si O O Si O O O O O Si Si Si O Si Si O O Si Si O Si O O O O O Si Si O O O O O O O O O O O Si O Si O O O Si O O O Si O O O O O O O O Si Si O O O O O O O O Hf Hf O Hf Hf O O Hf O O Hf Hf O O O Hf O O O O O O O Hf O O Hf Hf Hf Hf O O Hf Hf O O O Hf Hf O O O O O O Hf O O Hf Hf O O O O Hf O O Hf O O O Hf O Hf O Nd P P O P O O O O Nd P O O O O P P O O O O O O O O O", "tags": "01010001011101111101010101100000111011110001101110110101101000011001101012222211222222211221121212121111111222211221222111212212121221111122111111111111111111111111111111", "positions_angstrom": [[0.085, 1.847, 6.251], [1.067, 8.177, 9.274], [5.733, 1.923, 8.913], [2.481, 4.741, 11.899], [9.48, 2.924, 5.62], [9.494, 8.159, 6.191], [8.336, 3.964, 6.246], [1.224, 8.787, 12.152], [6.788, 7.422, 5.961], [3.844, 4.335, 11.096], [6.917, 1.679, 9.95], [3.943, 8.932, 13.326], [6.843, 3.628, 5.672], [4.258, 8.274, 14.722], [4.865, 7.17, 10.959], [4.36, 5.712, 10.464], [6.275, 6.949, 11.674], [10.219, 9.196, 12.601], [8.656, 5.58, 6.142], [8.517, 7.153, 12.835], [0.212, 9.227, 6.542], [10.283, 3.317, 11.599], [4.4, 2.756, 8.518], [0.473, 0.935, 14.382], [8.275, 7.118, 6.623], [8.816, 7.202, 9.7], [1.406, 9.1, 10.562], [4.267, 8.167, 5.179], [3.259, 9.254, 5.93], [3.869, 7.798, 8.298], [1.657, 8.867, 5.818], [5.261, 3.991, 5.933], [6.53, 1.869, 13.082], [8.286, 5.89, 10.517], [1.27, 7.153, 12.13], [4.216, 2.88, 5.308], [3.962, 7.848, 12.078], [6.405, 0.302, 12.521], [7.601, 6.096, 11.998], [3.631, 3.31, 9.847], [1.594, 2.156, 5.702], [10.28, 0.24, 6.055], [2.362, 7.375, 8.726], [4.828, 8.033, 9.586], [2.361, 9.434, 13.092], [8.092, 7.309, 8.243], [8.359, 1.513, 9.235], [4.872, 3.713, 12.176], [7.063, 3.046, 10.824], [3.715, 9.208, 7.5], [6.448, 3.307, 12.302], [8.559, 8.519, 10.63], [5.203, 6.975, 5.858], [7.274, 4.67, 12.744], [8.313, 3.641, 7.827], [7.643, 9.786, 12.818], [8.702, 8.695, 12.275], [0.012, 2.103, 7.852], [10.427, 7.042, 9.514], [4.516, 6.73, 7.298], [3.172, 1.799, 5.979], [5.078, 5.465, 5.233], [3.427, 1.845, 7.59], [-0.088, 4.848, 12.046], [10.042, 3.312, 10.049], [3.462, 0.288, 5.422], [4.916, 3.97, 7.545], [4.988, 10.16, 12.95], [6.482, 0.461, 10.894], [9.313, 2.744, 8.72], [1.27, 5.632, 12.454], [0.502, 9.185, 8.16], [6.901, 9.467, 21.128], [3.062, 4.309, 23.019], [0.585, 2.553, 24.777], [3.394, 6.058, 24.831], [8.644, 2.551, 24.832], [0.585, 6.056, 24.778], [4.431, 2.597, 20.94], [8.268, 6.2, 19.526], [1.951, 9.555, 23.304], [5.834, 9.557, 24.776], [4.539, 7.804, 24.406], [-0.712, 4.3, 24.406], [3.062, 0.806, 23.02], [0.534, 7.806, 22.818], [-0.713, 7.802, 24.405], [6.892, 0.721, 19.261], [8.844, 9.311, 17.415], [-0.71, 0.801, 24.407], [7.202, 9.554, 23.304], [0.102, 3.38, 14.553], [2.14, 4.302, 19.524], [8.314, 0.803, 23.019], [2.948, 2.412, 19.554], [5.784, 7.802, 22.818], [4.07, 0.749, 19.147], [0.585, 9.554, 24.777], [-0.896, 9.651, 20.958], [5.836, 6.057, 24.778], [3.045, 5.357, 17.266], [1.635, 9.615, 21.031], [5.765, 4.245, 20.731], [1.651, 7.72, 19.242], [6.964, 2.48, 21.1], [0.309, 7.842, 20.754], [0.47, 4.364, 20.747], [1.951, 6.058, 23.304], [4.537, 0.804, 24.406], [3.393, 9.554, 24.831], [5.832, 2.554, 24.776], [2.781, 9.568, 19.165], [8.22, 9.523, 19.448], [8.645, 6.052, 24.829], [0.534, 4.305, 22.821], [4.477, 5.945, 20.572], [7.201, 2.552, 23.305], [7.202, 6.052, 23.304], [3.391, 2.558, 24.832], [4.374, 9.447, 20.838], [1.648, 2.496, 21.212], [-1.07, 7.824, 19.311], [8.312, 4.3, 23.02], [4.64, 3.613, 16.299], [1.951, 2.557, 23.304], [5.784, 0.804, 22.82], [-0.817, 2.768, 20.483], [4.536, 4.306, 24.407], [8.045, 2.372, 19.207], [5.782, 4.306, 22.821], [6.925, 6.135, 21.16], [0.534, 0.807, 22.819], [8.312, 7.803, 23.017], [5.52, 7.818, 20.612], [6.898, 7.775, 19.085], [1.727, 6.135, 21.171], [5.466, 0.707, 20.693], [4.871, 3.825, 18.756], [3.063, 7.806, 23.017], [8.644, 9.552, 24.831], [0.215, 0.876, 20.703], [-0.846, 5.979, 21.024], [2.903, 6.185, 19.352], [1.961, 9.675, 17.381], [0.144, 0.341, 16.978], [0.154, 2.082, 13.556], [3.187, 3.948, 16.747], [6.823, 2.981, 17.396], [7.839, 9.552, 16.205], [8.568, 5.559, 17.252], [4.171, 7.865, 18.773], [9.347, 2.399, 12.69], [1.5, 0.969, 19.17], [5.486, 7.824, 16.626], [5.755, 4.028, 17.469], [2.55, 2.786, 17.439], [1.177, 5.629, 14.12], [2.431, 3.927, 15.295], [0.376, 4.999, 16.382], [1.008, 4.497, 15.112], [-0.823, 4.605, 17.505], [8.582, 0.137, 15.448], [-0.221, 5.052, 18.829], [7.563, 8.211, 15.513], [6.476, 9.903, 16.849], [9.4, 0.758, 19.0], [5.969, 5.486, 17.204], [9.528, 3.105, 17.449], [1.09, 2.486, 12.339], [7.412, 4.332, 19.484]]}, "notes_on_the_results": {"known_limit": "Where our DFT code holds a lanthanide's 4f shell in the core, it uses pslibrary's PAW files with an added f projector. That projector was set by agreement with VASP, so a repeat in VASP isn't wholly independent. "}, "run_times": ["melt and quench of 2 cells with the learned potential PET-MAD, 64 runs (170 atoms): 2,519 to 5,143 s each on 4 vCPUs (AMD EPYC, Intel Xeon).", "r²SCAN relaxation in our DFT code, 127 runs (170 atoms): 147 to 1,183 s each on 16 vCPUs (AMD EPYC, Intel Xeon).", "HSE06 single point in our DFT code, 4 runs (170 atoms): 701 to 963 s each on 16 vCPUs (Intel Xeon).", "r²SCAN relaxation in our DFT code (170 atoms): 905 s on 16 vCPUs (Intel Xeon)."]}